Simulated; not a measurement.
{"formula": "Ca3Pd3Ge", "space_group": "Cmcm", "property": "orbital make-up of the electronic states", "method": {"name": "r²SCAN, with Löwdin's projections of the states", "program": "our DFT code", "known_error": "In our tests on 61 crystals, our DFT code and VASP agreed within 0.05 eV on a centre and 1 point on a share nine times in ten, but another choice of orbitals often changes a share by 10 to 60% of itself, and typically moves a centre by 0.1 eV, or by 0.3 for an early metal's d and 0.7 for a metal's p."}, "notes": ["Our DFT code projects the states on free atoms' orbitals, made orthogonal by Löwdin's method, and our own script averages over energy, so counts and shares are approximate.", "A shell's centre is the mean energy of the middle 80% of its filled states, over all its element's atoms, and its marks are the means around their 10% and 90% points. Its count includes its share of the bonds, so a formally empty shell has one too.", "Energies are from the Fermi level, and states are counted down to −12 eV, or −17 for Ge 4s and Ge 4p. A shell may have gaps between its marks, so its centre is a mean and needn't be a level. Weight in a distant band can pull a mark far out, and the centre too.", "Densities of states are of both spins, and are converged to about 5%, except beside narrow peaks and in dips. Those at the Fermi level are averaged over about 0.1 eV, so beside a steep edge they take in its tail.", "The rest of the states lies in shells that aren't named, such as most elements' outer s, or in no orbital, as between the atoms. Most metals' empty p shells aren't projected on, so their neighbours' counts and shares take in part of that weight.", "The empty d shell of Ca is projected on for the shares, and not for the counts.", "The d shell of Ca is wide enough to take in part of the neighbours' states, so its weight at the Fermi level can be too high."], "values": {"filled_shells": {"Pd 4d": {"electrons_per_atom": 9.6, "centre_eV": -3.14, "lower_mark_eV": -4.3, "upper_mark_eV": -2.0}, "Ge 4s": {"electrons_per_atom": 1.6, "centre_eV": -8.61, "lower_mark_eV": -9.6, "upper_mark_eV": -1.9}, "Ge 4p": {"electrons_per_atom": 3.4, "centre_eV": -2.89, "lower_mark_eV": -5.0, "upper_mark_eV": -0.4}}, "states_at_the_fermi_level_per_eV_per_atom": 0.57, "mean_states_per_eV_per_atom_in_ranges_from_the_fermi_level": {"−1.5 to 0 eV": 0.42, "−0.3 to 0 eV": 0.47, "0 to 0.3 eV": 0.56, "0 to 1.5 eV": 0.55}, "shares_at_the_fermi_level_percent": {"Ca 3d": 31, "Ge 4p": 20, "Pd 4d": 19, "Ge 4s": 2, "the rest": 28}, "states_at_the_fermi_level_per_eV_per_atom_of_its_element": {"Ca 3d": 0.41, "Pd 4d": 0.26, "Ge 4s": 0.077, "Ge 4p": 0.78}}, "structure": {"cell": {"a": 4.174, "b": 10.629, "c": 13.948}, "sites": [["Ca", "4c", 0, 0.0055, 0.25], ["Ca", "8f", 0, 0.2859, 0.103], ["Pd", "4c", 0, 0.7133, 0.25], ["Pd", "8f", 0, 0.4276, 0.5868], ["Ge", "4a", 0, 0, 0]], "relaxed_in": "r²SCAN", "starting_structure": "a calculated one from the Alexandria database"}, "ground_state": {"method": "r²SCAN", "program": "our DFT code", "energy_above_hull_meV_per_atom": 55, "magnetic_order": "none"}, "notes_on_the_results": {"notes": ["Within 1.5 eV of the Fermi level the density of states, per eV and atom and averaged over about 0.1 eV, is highest (0.71) at the upper end of that range. Within 1.5 eV of the Fermi level it is lowest (0.30) at the lower end of that range."]}, "run_times": {"this_property": ["Our DFT code, r²SCAN single point with density of states, 2 runs (14 atoms, 243 k-points, 1,445-point k-mesh for the density of states): 51 to 54 s each on 16 vCPUs (AMD EPYC).", "Of these, the runs added for the analysis of the shells (methods run: r²SCAN) used 14 vCPU-minutes.", "Of these, the runs added for the analysis of the Fermi level (methods run: r²SCAN) used 14 vCPU-minutes.", "A calculation may also rest on runs that weren't added for it."]}}